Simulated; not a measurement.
{"formula": "C19H17ClO", "space_group": "P2_1", "property": "Bader charges", "method": {"name": "r²SCAN+rVV10, with Bader's analysis of the density", "program": "our DFT code", "known_error": "In our tests on over 100 crystals, our DFT code's and VASP's mean charges of an element differed by 0.01 e in the median, and by about 0.3 e at most, in perchlorates, where our DFT code's match a calculation with all the electrons."}, "notes": ["Sites are numbered by element in the order of the structure's list, and are given only where an element's atoms differ by 0.05 e or more.", "A Bader charge is not an oxidation state: in a salt it's usually smaller, and in an alloy it also counts how the atoms share the space.", "Our own script averages the atoms' charges, and gives any maximum of the density on a bond between two like atoms of a non-metal or metalloid to those atoms.", "The remaining notes are on the crystal's structure and ground state.", "In a crystal of molecules, the gap in r²SCAN+rVV10 was typically 35 to 45% narrower than by G₀W₀ in our tests."], "structure": {"cell": {"a": 5.714, "b": 7.878, "c": 16.52, "beta": 96.95}, "sites": [["C", "2a", 0.0171, 0, 0.1653], ["C", "2a", 0.0751, 0.7116, 0.3542], ["C", "2a", 0.0587, 0.2098, 0.4887], ["C", "2a", 0.1002, 0.297, 0.9397], ["C", "2a", 0.1177, 0.7177, 0.0738], ["C", "2a", 0.1528, 0.4376, 0.8941], ["C", "2a", 0.1421, 0.2046, 0.413], ["C", "2a", 0.182, 0.3028, 0.5519], ["C", "2a", 0.183, 0.9184, 0.8269], ["C", "2a", 0.2397, 0.9241, 0.1796], ["C", "2a", 0.286, 0.7816, 0.1336], ["C", "2a", 0.3449, 0.2929, 0.3983], ["C", "2a", 0.3803, 0.3963, 0.5374], ["C", "2a", 0.3908, 0.9149, 0.7985], ["C", "2a", 0.4242, 0.9881, 0.2411], ["C", "2a", 0.4248, 0.1346, 0.2787], ["C", "2a", 0.4418, 0.2779, 0.3195], ["C", "2a", 0.427, 0.9287, 0.7108], ["C", "2a", 0.4593, 0.3921, 0.4615], ["H", "2a", -0.0238, 0.1093, 0.2009], ["H", "2a", 0.0538, 0.5785, 0.3705], ["H", "2a", 0.1003, 0.6415, 0.5026], ["H", "2a", 0.0192, 0.9313, 0.7865], ["H", "2a", 0.0466, 0.1301, 0.3645], ["H", "2a", 0.0813, 0.7229, 0.2888], ["H", "2a", 0.155, 0.608, 0.038], ["H", "2a", 0.1695, 0.9074, 0.8917], ["H", "2a", 0.2385, 0.7599, 0.3875], ["H", "2a", 0.3249, 0.4967, 0.9049], ["H", "2a", 0.2568, 0.9413, 0.6729], ["H", "2a", 0.3844, 0.9643, 0.5475], ["H", "2a", 0.4573, 0.7207, 0.1443], ["H", "2a", 0.4236, 0.4053, 0.7438], ["H", "2a", 0.4703, 0.4717, 0.5865], ["H", "2a", 0.473, 0.5444, 0.2993], ["H", "2a", 0.4497, 0.3996, 0.1589], ["O", "2a", 0.122, 0.3105, 0.6289], ["Cl", "2a", 0.3122, 0.2185, 0.0147]], "relaxed_in": "r²SCAN+rVV10", "starting_structure": "a measured one from the Crystallography Open Database"}, "values": {"mean_charges_e": {"C": 0.02, "H": 0.06, "O": -1.16, "Cl": -0.26}, "charges_of_unlike_sites_e": {"C1": -0.02, "C2": 0.44, "C3": -0.04, "C4": 0.03, "C5": 0.01, "C6": 0.0, "C7": -0.04, "C8": 0.5, "C9": -0.08, "C10": 0.0, "C11": -0.04, "C12": -0.01, "C13": -0.03, "C14": -0.06, "C15": 0.15, "C16": -0.53, "C17": 0.17, "C18": 0.03, "C19": -0.05, "H1": 0.07, "H2": 0.03, "H3": 0.08, "H4": 0.03, "H5": 0.07, "H6": 0.06, "H7": 0.08, "H8": 0.06, "H9": 0.05, "H10": 0.08, "H11": 0.03, "H12": 0.06, "H13": 0.07, "H14": 0.09, "H15": 0.08, "H16": 0.03, "H17": 0.05}, "mean_basin_volumes_Å3": {"C": 10.9, "H": 6.7, "O": 14.8, "Cl": 32.1}}, "ground_state": {"method": "r²SCAN+rVV10", "program": "our DFT code", "energy_above_hull_meV_per_atom": 232, "magnetic_order": "none"}, "notes_on_the_results": {"notes": ["The remaining notes are on the crystal's structure and ground state.", "Its volume ends 8% smaller than in the measured structure from which it began. The calculation leaves out thermal and zero-point expansion."]}, "run_times": {"this_property": ["Our DFT code, r²SCAN+rVV10 single point with Bader charges (76 atoms, 56 k-points): 42 s on 16 vCPUs (AMD EPYC)."]}}